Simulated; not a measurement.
{"step": "AlH(CH3)I* → AlHI* + CH3*", "face": "Al₃Sc(111)", "about": "Part of a network of reactions for the thermal atomic layer deposition of Al3Sc on itself. The slab was cut from the crystal at rev-vdW-DF2's lattice (a = 4.094 Å), and is 7.3 Å thick, with its lowest 50% of atoms held and Al and Sc outermost. In rev-vdW-DF2 it had the lowest surface energy of 9 endings of 5 low-index faces that aren't polar, each in its smallest cell, at chemical potentials midway between those of the film's equilibria with its two neighbouring solids. In rev-vdW-DF2's tests of this slab with Cl, CO and an adatom, a finer k-mesh than the energies' moved an energy of adsorption by up to 0.03 eV (2.3%), a wider cell (where the site was the same) by 0.04 eV (2.8%), and more held layers by 0.11 eV (7.6%), where the percentages are of those energies' mean size.", "method": "Plane-wave PAW DFT in our DFT code. rev-vdW-DF2 made the structures and vibrations, from starts that learned potentials proposed, and r²SCAN+rVV10, optB88-vdW and RPBE are single points on those structures. optB88-vdW is close kin to rev-vdW-DF2, so their agreement shows little, and RPBE has no dispersion, so it binds large fragments too weakly. A star marks what is adsorbed. Each fragment is alone in its cell on a clean face, where a film that grows is crowded and rough. Energies are electronic, with no zero-point energy unless they say so. The slab is Al48Sc16, with its lowest 32 atoms held, in a cell of 1.16 nm² by 25 Å, with a dipole correction. Its k-mesh is 2×2 shifted for structures and 3×3 shifted for energies, which are extrapolated from a Gaussian smearing of 0.2 eV. Each energy had a search for lower electronic states. rev-vdW-DF2's also tested for a magnet, and the other methods have spin only where it found one. Wavenumbers are with the slab held still, so by the reduced mass the stretch of a bond to one of its atoms is too low, by up to about half where that atom is much the lighter. Reactants and products are each at their lowest found, and apart, from runs that aren't among those timed here. Free molecules and solids were relaxed in rev-vdW-DF2 too, in cells and meshes of their own, and each method has one cutoff for them and the slab. Atoms count as bonded within 1.22 times the sum of their covalent radii plus 0.1 Å, and hollows of different stacking aren't told apart.", "search": "The learned potential PET-MAD began 18 scans and 40 guesses with the bonds half made, and refined the lowest, which it also tried at 24 other places. Another learned potential climbed from 32 copies of the lowest tops. DFT tried 3 of the lowest paths, and a lower one may exist. Moves between sites and conformers are taken to be faster than the step. One calculator jumped between all these structures, which is the likely cause of any warning on its trajectory's energy.", "known_errors": ["Against 15 barriers of small molecules on Ru, Rh, Ir and NiAl, derived from measurements (three are those of functionals that match molecular beams, one of them RPBE), the mean absolute error was 0.41 eV (46% of the mean size) in rev-vdW-DF2, 0.50 (55%) in r²SCAN+rVV10, 0.35 (39%) in optB88-vdW and 0.16 (18%) in RPBE. On average rev-vdW-DF2 put the 7 from the gas 0.56 eV (77%) too low, the 5 splittings on the surface 0.29 eV (31%) too low and the 3 recombinations 0.28 eV (22%) too high. In rev-vdW-DF2, 29 differences between them of over 0.2 eV (0.87 on average) were 58% off, and 86% had the right sign. So rev-vdW-DF2 missed our pass mark (0.2 eV and 25%, with differences under 50% off and 85% right in sign). RPBE met it. Trends between faces are barely tested. No measured case had a halogen, a precursor or a large ligand, or was on Mo or a silicide.", "In all 26 whole reactions that were checked against tabulated enthalpies (of metal halides, carbonyls and RuO₄), all four methods put the way from the gaseous precursor to the film too far uphill, by a mean 1.6 to 1.9 eV a molecule (47% to 57% of the mean size). Their spread doesn't show this error, and how it's shared among the steps is unknown.", "A random 162 steps were searched again on PET-MAD alone, about three times as hard and from another seed. In rev-vdW-DF2 its top was over 0.1 eV lower (about 14% of a typical barrier) in 24, and that much higher in 11. Only 10 of the lower ones were converged saddles that lead to the products, and those were at most 0.5 eV lower.", "As a test of the program alone, VASP made r²SCAN+rVV10 single points on the same structures for 1099 steps of smaller fragments without spin. Its barriers differed from our DFT code's by a mean 0.004 eV (0.6% of their mean size), and by at most 0.03."], "outcome": "The top is a saddle that was converged on DFT's forces, with a negative curvature along its mode. DFT relaxations from its two sides gave the structures before and after it. Those could stop at 0.05 eV/Å, so either may be a shelf and no true minimum.", "top_above_the_reactants_eV": {"rev-vdW-DF2": 0.82, "r²SCAN+rVV10": 0.84, "optB88-vdW": 0.82, "RPBE": 0.95, "range": "0.13 eV, 15% of their mean size (0.02 eV without RPBE)"}, "top_above_the_free_molecule_eV": {"rev-vdW-DF2": -1.11, "r²SCAN+rVV10": -1.23, "optB88-vdW": -1.09, "RPBE": -0.17, "range": "1.06 eV, 118% of their mean size (0.14 eV without RPBE)", "signs": "agree"}, "reaction_energy_eV": {"rev-vdW-DF2": 0.19, "r²SCAN+rVV10": 0.19, "optB88-vdW": 0.19, "RPBE": 0.2, "range": "0.01 eV, 5% of their mean size (0.00 eV without RPBE)", "signs": "agree"}, "rates": {"about": "By transition-state theory, at kT/h over the highest in free energy of the top and the two sides, with no tunnelling, diffusion or count of equivalent paths. Where two fragments meet, a constant is per site, and is to be multiplied by both coverages. The adsorbate's atoms vibrate harmonically on a rigid slab, with imaginary modes and those under 50 cm⁻¹ raised to that, which understates the entropy of what is loosely bound.", "°C": [200, 300, 400], "forward": {"rev-vdW-DF2_zero_point_change_to_the_top_eV": -0.03, "rev-vdW-DF2_prefactor_over_the_top_at_300_°C_per_s": "1.3e+12", "log10_rate_constant_per_s": {"rev-vdW-DF2": [3.7, 5.2, 6.2], "r²SCAN+rVV10": [3.4, 4.9, 6.0], "optB88-vdW": [3.6, 5.1, 6.2], "RPBE": [2.2, 4.0, 5.2], "range": [1.5, 1.2, 1.0], "range_without_RPBE": [0.3, 0.3, 0.2]}}, "backward": {"rev-vdW-DF2_zero_point_change_to_the_top_eV": -0.04, "rev-vdW-DF2_prefactor_over_the_top_at_300_°C_per_s": "7.7e+12", "log10_rate_constant_per_s": {"rev-vdW-DF2": [6.6, 7.7, 8.5], "r²SCAN+rVV10": [6.3, 7.5, 8.3], "optB88-vdW": [6.5, 7.7, 8.5], "RPBE": [5.2, 6.6, 7.6], "range": [1.4, 1.1, 0.9], "range_without_RPBE": [0.3, 0.2, 0.2]}}, "from_the_gas": {"about": "Of an ideal gas that is trapped at every collision, and then either leaves or takes this step, on 15 sites a nm².", "collisions_per_site_and_s_at_10_Pa": [6200.0, 5600.0, 5200.0], "log10_chance_per_collision": {"rev-vdW-DF2": [0.0, 0.0, 0.0], "r²SCAN+rVV10": [0.0, 0.0, 0.0], "optB88-vdW": [0.0, 0.0, 0.0], "RPBE": [-3.9, -4.1, -4.2], "range": [3.9, 4.1, 4.2], "range_without_RPBE": [0.0, 0.0, 0.0]}}}, "in_rev-vdW-DF2": {"apart": {"AlH(CH3)I*": "Al to 2 Al and 1 Sc; H to 1 Al and 1 Sc; I to 1 Sc", "AlHI*": "Al to 2 Al and 1 Sc; H to 1 Sc", "CH3*": "C to 1 Al and 1 Sc; H to 1 Sc"}, "along_the_path": {"before": {"eV_against_the_top_on_the_structures_mesh": -0.72, "parting_Al1–C2_Å": 1.97, "bonded": "Al to 2 Al and 1 Sc; H to 1 Al; I to 1 Sc"}, "top": {"eV_against_the_top_on_the_structures_mesh": 0.0, "parting_Al1–C2_Å": 2.36, "bonded": "Al to 2 Al and 1 Sc; C to 1 Al; I to 1 Sc"}, "after": {"eV_against_the_top_on_the_structures_mesh": -0.61, "parting_Al1–C2_Å": 4.47, "bonded": "Al to 2 Al and 1 Sc; C to 1 Al and 1 Sc; H to 1 Sc; I to 1 Sc"}}, "at_the_top": {"bonds_to_the_slab_Å": {"Al1–Al(s)": [2.62, 2.73], "Al1–Sc(s)": [3.05], "C2–Al(s)": [2.22], "I7–Sc(s)": [3.03]}, "own_bonds_Å": {"Al1–C2": 2.36, "C2–H3": 1.12, "C2–H4": 1.12, "C2–H5": 1.1, "Al1–H6": 1.59, "Al1–I7": 2.66}, "bader_charge_e": -1.07, "bader_charges_e": {"Al1": 1.13, "C2": -0.8, "H3": 0.0, "H4": -0.05, "H5": 0.03, "H6": -0.69, "I7": -0.69}, "work_function_eV": {"clean": 4.43, "with_it": 4.45}, "d_band_centre_of_the_bonded_atoms_when_clean_eV": 1.95, "largest_move_of_a_slab_atom_Å": 0.15, "wavenumbers_cm-1": "161i 27 44 75 126 139 199 211 258 329 490 564 604 615 1220 1343 1405 1850 2788 2815 2986", "structure_Å": "Al1 0.00 0.00 2.12; C2 2.04 -1.20 2.07; H3 1.35 -1.44 2.92; H4 2.49 -2.21 1.98; H5 2.81 -0.53 2.48; H6 -0.70 -0.64 3.40; I7 0.77 2.42 2.90; Sc(s) 0.23 2.12 -0.06; Al(s) -1.29 -0.38 -0.13; Al(s) 1.73 -0.37 0.04"}}, "notes": ["No barrier was sought between the gas and its adsorbed state."], "run_times": ["a search for a fragment's poses with the learned potential PET-MAD (71 atoms): 544 s on 16 vCPUs (AMD EPYC).", "a search for a step's saddles with the learned potential PET-MAD (71 atoms): 1,614 s on 16 vCPUs (AMD EPYC).", "rev-vdW-DF2 search for a saddle and its ends in our DFT code, with the learned potential PET-MAD choosing the steps, 2 runs (71 atoms): 383 to 979 s each on 16 vCPUs (AMD EPYC).", "rev-vdW-DF2 relaxation of a slab in our DFT code (64 atoms): 17 s on 16 vCPUs (AMD EPYC).", "rev-vdW-DF2 single point on a slab in our DFT code, with a search for lower electronic states, 3 runs (64 to 71 atoms): 14 to 207 s each on 16 vCPUs (AMD EPYC).", "r²SCAN+rVV10 single point on a slab in our DFT code, with a search for lower electronic states, 2 runs (64 to 71 atoms): 59 to 96 s each on 16 vCPUs (AMD EPYC).", "optB88-vdW single point on a slab in our DFT code, with a search for lower electronic states, 2 runs (64 to 71 atoms): 23 to 42 s each on 16 vCPUs (AMD EPYC, Intel Xeon).", "RPBE single point on a slab in our DFT code, with a search for lower electronic states, 2 runs (64 to 71 atoms): 12 to 25 s each on 16 vCPUs (AMD EPYC, Intel Xeon).", "searches for saddles and their ends with a learned potential, and not DFT (71 atoms): 38 s on one shared H100.", "rev-vdW-DF2 force constants of an adsorbate by finite differences in our DFT code, 2 runs (71 atoms): 230 to 385 s each on 16 vCPUs (AMD EPYC, Intel Xeon)."]}